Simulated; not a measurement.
{"formula": "YIrO5", "space_group": "C2/c", "property": "optical response and colour of a metal", "method": {"name": "r²SCAN", "program": "dft", "known_error": "In our tests on 21 metals, its reflectance near 633 nm missed the measured one by 4 percentage points in the median, but by 19 to 28 in copper, TiN and AuAl₂, and in an earlier test by 38 in VN."}, "notes": ["The spectrum is that of independent particles, without local fields or spin–orbit coupling. The free electrons' damping isn't calculated, but taken as 0.1 eV. The transitions between bands are smeared by 0.1 eV, and their lifetimes, which would smooth peaks and dips, are left out.", "A reflectance is a flat surface's at normal incidence, and the colour is that of its mirror reflection in daylight. They and ε are means over polarisations. The film is free-standing and has that mean ε, and the sunlight is AM1.5G. The sphere is far smaller than the wavelength, and a value for a range is a mean over photon energy. The dip is the lowest clear local minimum from 390 to 750 nm, and its place is only rough.", "The lowest plasmon is taken as the first energy at which ε₁ rises through zero with an ε₂ under 2, or under 5 if that zero is sharp. The strongest peak of energy loss can lie far higher. Over 8 eV ε₁ often grazes zero, so the plasmon can be many eV wide, and another zero could have counted. Its energy hasn't been tested against measurement."], "values": {"unscreened_plasma_energy_of_free_electrons_eV": 1.38, "least_unscreened_plasma_energy_over_polarisations_eV": 1.14, "polarisation_of_plasmon_and_onset": "in the direction in which the crystal conducts best", "lowest_plasmon_eV": 8.75, "interband_onset_eV": null, "reflectance_percent": {"450 nm": 22, "550 nm": 35, "633 nm": 36, "650 nm": 37}, "permittivity_at_633_nm": {"ε1": 6.3, "ε2": 10}, "dip_in_reflectance": {"wavelength_nm": 440, "reflectance_percent": 21}, "interband_ε2": {"0.5 eV": 5.1, "0.75 eV": 2.5, "1 eV": 2.8, "1.25 eV": 3.5, "1.5 eV": 5.3, "2 eV": 9.7, "3 eV": 6.0, "5 eV": 3.1}, "colour_CIELAB": {"L*": 65, "a*": -5, "b*": 15, "C*": 15}, "sunlight_absorbed_by_an_opaque_piece_percent": 70, "daylight_through_a_10_nm_film_percent": 44, "width_of_hyperbolic_range_eV": 0.58, "absorption_of_a_small_sphere_in_water_um2_per_um3": {"400 to 700 nm": 18, "700 to 1350 nm": 3.8}, "mean_interband_ε2_from_800_to_2500_nm": 3.5}, "structure": {"cell": {"a": 8.935, "b": 6.467, "c": 7.369, "beta": 114.21}, "sites": [["Y", "4e", 0, 0.4595, 0.25], ["Ir", "4a", 0, 0, 0], ["O", "4e", 0, 0.1008, 0.25], ["O", "8f", 0.0141, 0.2964, 0.9686], ["O", "8f", 0.2168, 0.0178, 0.6125]], "relaxed_in": "r²SCAN", "starting_structure": "a calculated one from the Alexandria database"}, "ground_state": {"method": "r²SCAN", "program": "dft", "energy_above_hull_meV_per_atom": 135, "magnetic_order": "none"}, "notes_on_the_results": {"notes": ["The free electrons' plasma energy is 1.38 eV (1.6 along b, 1.4 perpendicular to the bc plane and 1.1 along c). The plasmon is given for light polarised in the direction in which the crystal conducts best. That polarisation's ε₁ first rises through zero at 0.68 eV, but with an ε₂ of 4.5 that is too damped to count as a plasmon. With such a loss a zero counts only if its width is under a fifth of its energy, and this one's width is 0.29 eV, which depends on the assumed damping. The lowest zero that is sharp, or has little loss, is the plasmon at 8.75 eV.", "Up to 8 eV, the mean ε₂ of the transitions between bands has local peaks of 10 at 2.0 eV, 3.1 at 4.8 eV and 4.0 at 6.6 eV. For light polarised in the direction in which the crystal conducts best, the ε₂ of the transitions between bands is already over 1 at 0.3 eV, the lowest energy that is looked at, so no onset is given. But it falls under 1 higher up. Counting only energies below 5 eV, it stays there longest from 3.63 eV, and that stretch ends at 4.03 eV. A clear window, in which it stays under 1 just above the plasmon, is looked for only where the plasmon lies under 5 eV.", "At 633 nm, depending on the polarisation, the reflectance runs from 33 to 41%, a contrast of 9 points by the unrounded values.", "Between 0.5 and 5 eV, a small sphere of it in water absorbs with its most prominent peak at 4.50 eV, where its cross-section for each volume is 167 μm² per μm³ and ε is −3.3 + 0.96i for the polarisation that absorbs most. The sphere's plasmon needs ε₁ near −3.5 and a small ε₂.", "From 4.22 eV to 4.80 eV the crystal is hyperbolic: ε₁ is negative for one polarisation and positive for another, and in both larger in size than ε₂. The loss matters least at 4.60 eV, where ε is −2.3 + 0.61i perpendicular to the bc plane and 4.5 + 1.2i along b. Its lower end is set by the negative ε₁, and just beyond it ε is −5.0 + 5.2i perpendicular to the bc plane. Its upper end is set by the negative ε₁, and just beyond it ε is −0.76 + 0.82i nearly perpendicular to the bc plane.", "The remaining notes are on the crystal's structure and ground state.", "Spin–orbit coupling takes the ground state's density of states at the Fermi level from 0.43 to 0.32 per eV per atom."]}, "run_times": {"this_property": ["r²SCAN single point with independent-particle optics (14 atoms, 320 k-points, 81 empty bands): 14 min on 16 vCPUs (AMD EPYC)."]}}